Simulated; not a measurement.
{"formula": "Y3IrIn", "space_group": "Fmmm", "property": "Mössbauer parameters", "of": {"nucleus": "193Ir"}, "method": {"name": "r²SCAN", "program": "dft", "known_error": "These runs use the DFT code's usual PAW data, as the ground state did."}, "notes": ["The hyperfine field rests on the calculated magnetic order, leaves out its orbital and dipolar parts, which can be as large, and isn't given as a value. It has hardly been tested at this nucleus, and may be several times off.", "Spin–orbit coupling is left out, which can move the gradients at and beside Ir and In. In our tests it moved some heavy elements' by next to nothing, and Bi's in Bi₂Se₃ by over half.", "The gradients are those of the magnetic state, whose order, uneven filling of the orbitals or slight distortion can give a site a gradient or an asymmetry that the structure's symmetry forbids."], "caution": "The crystal's structure or ground state is in some doubt; see the notes after the results.", "values": {"sites": {"Ir": {"isomer_shift_mm_per_s": 2.0, "quadrupole_splitting_mm_per_s": -0.59, "Vzz_1e21_V_per_m2": -3.8, "asymmetry": 0.3, "Vzz_axis": "along b", "contact_hyperfine_field_T": null}}}, "structure": {"cell": {"a": 6.526, "b": 9.626, "c": 16.372}, "sites": [["Y", "8i", 0, 0, 0.2023], ["Y", "16m", 0, 0.192, 0.3907], ["Ir", "8f", 0.25, 0.25, 0.25], ["In", "8g", 0.2082, 0, 0]], "relaxed_in": "r²SCAN", "starting_structure": "a calculated one from the Alexandria database"}, "ground_state": {"method": "r²SCAN", "program": "dft", "energy_above_hull_meV_per_atom": 67, "magnetic_order": "ferromagnetic", "kind_of_order_is_decided_in_this_method": false}, "notes_on_the_results": {"notes": ["The parameters are for atoms at rest. Velocities are for the γ ray of 73 keV. The splitting has the sign of eQVzz, for the ground level's tabulated quadrupole moment Q of +751 mb (Stone, IAEA, INDC(NDS)-0833, 2021).", "At Ir the calculation gives a contact hyperfine field of +9.2 T, counted as positive along the crystal's net spin moment.", "The isomer shift is against Ir metal, from the density at the nucleus by a straight line that is fitted to the measured shifts of 7 sites. So few sites make the known error itself unsure, and five of them are complex ions, which we calculated in salts of our own choice.", "The remaining notes are on the crystal's structure and ground state.", "The crystal's relaxation began in space group P-1 with 10 atoms in the primitive cell, and ended within 0.03 Å of the higher symmetry of space group Fmmm.", "The magnetic order is undecided, since the lowest states are too close to rank with confidence. DFT often gives a metal weak moments that the real one lacks, so this one's may not be real."]}, "run_times": {"this_property": ["r²SCAN single point with electric field gradients (10 atoms, 1,764 k-points, spin-polarised): 3.5 min on 60 vCPUs (Intel Xeon).", "r²SCAN single point with electric field gradients on a coarser k-mesh as a check (10 atoms, 847 k-points, spin-polarised): 6.2 min on 16 vCPUs (Intel Xeon).", "Together these used 5.2 vCPU-hours."]}}